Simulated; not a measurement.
{"formula": "CsLaP4O12", "space_group": "P2_1", "property": "relaxed structure and ground state", "method": {"name": "SCAN", "program": "VASP 6.6.1", "in_general": "The crystal is relaxed with density functional theory in VASP, a plane-wave PAW code, using SCAN, a meta-GGA functional, with spin. DFT starts from a learned potential's guess (PET-MAD or PET-OMat) where that lies near the starting structure, and from the starting structure too where the guess goes far. A few collinear magnetic orders are tried wherever a moment survives, and the relaxation keeps the starting symmetry unless such an order lowers it. All this is at 0 K, for perfectly ordered crystals, without zero-point energy, spin–orbit coupling, a Hubbard U or long-range dispersion forces. VASP gives the energies, forces and stresses, and our own optimiser moves the atoms and the cell, with the stress corrected for the finite cutoff."}, "values": {"volume_Å3_per_atom": 16.34, "density_g_per_cm3": 3.32, "formation_energy_eV_per_atom": -2.706, "band_gap_eV": 6.05, "least_direct_gap_eV": 6.06, "magnetic_order": "none"}, "structure": {"cell": {"a": 7.239, "b": 9.321, "c": 8.84, "beta": 99.61}, "sites": [["Cs", "2a", 0.1732, 0.004, 0.1794], ["La", "2a", 0.2958, 0.8373, 0.6969], ["P", "2a", 0.1496, 0.4626, 0.544], ["P", "2a", 0.1955, 0.4098, 0.2268], ["P", "2a", 0.4151, 0.6103, 0.0707], ["P", "2a", 0.4416, 0.2309, 0.6271], ["O", "2a", 0.0039, 0.8658, 0.8173], ["O", "2a", 0.0323, 0.886, 0.4892], ["O", "2a", 0.1576, 0.5987, 0.6308], ["O", "2a", 0.228, 0.4931, 0.3881], ["O", "2a", 0.2276, 0.5372, 0.113], ["O", "2a", 0.2988, 0.3584, 0.6416], ["O", "2a", 0.3456, 0.3005, 0.2314], ["O", "2a", 0.3449, 0.0915, 0.5925], ["O", "2a", 0.3558, 0.6809, 0.9215], ["O", "2a", 0.4202, 0.7829, 0.4667], ["O", "2a", 0.4266, 0.0068, 0.9097], ["O", "2a", 0.4529, 0.7343, 0.1973]], "relaxed_in": "SCAN", "starting_structure": "a measured one from the Crystallography Open Database", "before_relaxation": {"space_group": "P2_1", "cell": {"a": 7.218, "b": 9.254, "c": 8.864, "beta": 99.38}, "sites": [["Cs", "2a", 0.174, 0, 0.1749], ["La", "2a", 0.2978, 0.8346, 0.6973], ["P", "2a", 0.1474, 0.459, 0.544], ["P", "2a", 0.1946, 0.411, 0.2282], ["P", "2a", 0.4168, 0.6121, 0.0731], ["P", "2a", 0.4393, 0.2267, 0.6251], ["O", "2a", 0.005, 0.8675, 0.8175], ["O", "2a", 0.0374, 0.8892, 0.489], ["O", "2a", 0.1624, 0.5924, 0.6349], ["O", "2a", 0.2231, 0.4913, 0.3886], ["O", "2a", 0.2305, 0.54, 0.117], ["O", "2a", 0.2875, 0.3465, 0.6333], ["O", "2a", 0.3433, 0.3007, 0.2329], ["O", "2a", 0.3521, 0.0841, 0.5941], ["O", "2a", 0.3567, 0.6851, 0.9257], ["O", "2a", 0.423, 0.7828, 0.4651], ["O", "2a", 0.4263, 0.0062, 0.9106], ["O", "2a", 0.4607, 0.7361, 0.1993]]}}, "measured": ["Measured at an unlisted temperature: a = 7.218 Å, b = 9.254 Å, c = 8.864 Å and β = 99.38° (Sun et al., Acta Crystallographica E, 2004; COD 2203259). The relaxed volume is 0.7% larger. In the measured cell, the relaxed fractional coordinates put every atom within 0.14 Å of its measured place."], "notes_on_the_results": {"notes": ["Relaxed CsLaP₄O₁₂: space group P2_1, 36 atoms in the primitive cell, 16.34 Å³ per atom, 3.32 g/cm³", "Neighbours: Cs has 10 O at 3.04 to 3.75 Å [4 more O at 4.02 to 4.13 Å]. La has 8 O at 2.41 to 2.59 Å. P1, P2, P3 and P4 have 4 O at 1.47 to 1.62 Å. O1 has 1 P at 1.49 Å, 1 La at 2.53 Å and 2 Cs at 3.48 and 3.61 Å. O2, O3, O7 and O11 have 1 P at 1.48 to 1.49 Å, 1 La at 2.46 to 2.59 Å and 1 Cs at 3.04 to 3.27 Å. O4 and O6 have 2 P at 1.59 to 1.61 Å (131 to 143° apart). O5 and O12 have 2 P at 1.60 to 1.62 Å (131 to 132° apart) and 1 Cs at 3.22 to 3.56 Å. O8 and O10 have 1 P at 1.48 Å, 1 La at 2.41 to 2.59 Å and 1 Cs at 3.52 to 3.75 Å. O9 has 1 P at 1.47 Å and 1 La at 2.44 Å. The shortest Cs–P distance is 3.67 Å.", "Formation energy: −2.706 eV per atom, from bcc Cs (space group Im-3m), double hcp La (space group P6_3/mmc), black P (space group Cmce; measured enthalpies usually start from red P or else from white P, which lies higher) and O₂ molecules.", "Magnetism: no moments survive from a start with parallel spins.", "Band gap (SCAN): 6.05 eV, indirect, from the zone-boundary point k = (0.5, 0, −0.5) to Γ. The least direct gap is 6.06 eV, at Γ. Here k is in the reciprocal axes of the conventional cell."]}, "run_times": {"this_calculation": ["The learned potential PET-MAD, first guess at the structure, which DFT may not use (36 atoms): 20 s on 4 vCPUs (AMD EPYC).", "VASP, SCAN single point, 2 runs (36 atoms): 11 min (12 k-points, spin-polarised, light settings) and 11 min (40 k-points) on 16 vCPUs (AMD EPYC).", "The learned potential PET-OMat, finite-difference Hessian to precondition DFT's relaxation (36 atoms): 28 s on 4 vCPUs (Intel Xeon).", "VASP, SCAN relaxation (36 atoms, 12 k-points, 19 steps): 87 min on 16 vCPUs (Intel Xeon).", "VASP, SCAN single point with band energies (36 atoms, 16 k-points, bands at 89 k-points): 37 min on 16 vCPUs (AMD EPYC).", "Together these used 39 vCPU-hours."]}}